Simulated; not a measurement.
{"compound": "CdI2", "formula": "CdI2", "g_per_mol": 366.2, "ligands_with_charges_guessed_from_their_bond_lengths": {"I": "[I-]"}, "crystal": "The start is a measured structure (Srivastava and Verma, 1965, Indian Journal for Pure and Applied Physics 3 42; COD 1541746). As it's used here, it's in P3m1 and is made of endless layers, with 13 CdI2 in a primitive cell.", "method": "Plane-wave PAW DFT in VASP 6.6.1, at 520 eV, without spin–orbit coupling. rev-vdW-DF2 relaxed the crystal, with its cell and in its starting symmetry unless a mode at Γ proved clearly unstable, and the free molecule. r²SCAN-D4, r²SCAN+rVV10 and, in all but the dearest crystals, PBE0-D4 are single points on those structures. The compound is taken to stay this crystal and to evaporate whole: melting, other crystal forms, the loss of a ligand and decomposition weren't calculated, so a value doesn't show that it can be sublimed. Each molecule is in a cube that keeps it over 9 Å from its images, with a dipole correction. The crystal's k-mesh is 4×4×1 for its energies, in a primitive cell of 4.3×4.3×88.8 Å. PBE0's exact exchange is cut off at 7 Å in both phases. No other size of molecule was tried in the vapour. Its vibrations weren't calculated, so it has no vapour pressure, and the crystal's stability is untested.", "known_errors": ["In a check against measurements, rev-vdW-DF2 met our marks for enthalpies and temperatures, but missed our mark for changes between like compounds. They're mostly halides, carbonyls, cyclopentadienyls and β-diketonates, with no amide or alkoxide. Some vibrations, single points and gases' shapes were redone after its first scores.", "On 69 measured crystals the enthalpy's mean error was 13% in rev-vdW-DF2, 13% in r²SCAN-D4, 19% in r²SCAN+rVV10 and 11% in PBE0-D4, with biases of +8%, +3%, +17% and +3%. Part of that is the measurements', as two of one compound differ by 13% on average, in the 39 that have several. In rev-vdW-DF2 the change between 92 like pairs was off by 14 kJ/mol (81% of its mean size), with the right sign in 40 of the 53 changes of 10 kJ/mol or more.", "On 29, the kelvins at which a measured pressure is reached were off by 8%, 12%, 8% and 12%, in that order of methods, and the pressures by a mean 1.0, 1.6, 1.0 and 1.7 powers of ten. For the 16 metal-organics, hypothetical packings included, log10 of the calculated pressure over the measured one averaged +1.2, +1.9, +0.1 and +2.4, and 9 M(acac)3's entropies of sublimation were 12 to 20% too high, which r²SCAN+rVV10's high enthalpies offset.", "Hypothetical packings were off by 24% in 25 enthalpies and 15% in 6 temperatures, in rev-vdW-DF2. The worst temperature, ZrBr4's, was off by -44%.", "A second DFT program, our DFT code, repeated 44 early crystals' static energies on the same structures. It differed by a mean 1.5% in r²SCAN+rVV10, but was always lower in rev-vdW-DF2: by 4 to 7% for compounds with carbon, and by up to 18% for halides.", "In small crystals, 680 eV (six tested) or finer grids (five) moved the static energies by 0.6% at most. Another 3 Å on the least vacuum and the mesh's least repeat (eleven) moved them by up to 0.3%, or 2% in SbI3. A larger cell for the vibrations moved six crystals' entropies by up to 1.6%, and their lowest optical modes by up to 7%, but in 39 whose first cell had forces of over 0.04 eV/Å it moved the entropy by up to 6%, and in 17 of those a low mode by 10 to 58%. ", "For a random 30 early molecules of over 35 atoms, a longer search of the gas's shapes, from another seed, gained at most 0.6 kJ/mol (0.3% of the static energy). "], "spin": {"net_unpaired_electrons": "0", "about": "No other spin of the crystal's own molecule was calculated."}, "sublimation": [{"change": "CdI2, crystal → CdI2, gas", "static_energy_kJ_per_mol": {"rev-vdW-DF2": 137.7, "r²SCAN-D4": 140.9, "r²SCAN+rVV10": 154.2, "PBE0-D4": 161.5, "range": "23.8 kJ/mol, 16% of their mean size"}, "enthalpy_at_298_K_kJ_per_mol_guessed_as_2RT_less": {"rev-vdW-DF2": 132.7, "r²SCAN-D4": 136.0, "r²SCAN+rVV10": 149.3, "PBE0-D4": 156.5, "range": "23.8 kJ/mol, 17% of their mean size"}}, {"change": "2 CdI2, crystal → Cd2I4 (the dimer), gas", "static_energy_kJ_per_mol": {"rev-vdW-DF2": 201.7, "r²SCAN-D4": 196.6, "r²SCAN+rVV10": 218.8, "PBE0-D4": 236.9, "range": "40.3 kJ/mol, 19% of their mean size"}, "enthalpy_at_298_K_kJ_per_mol_guessed_as_2RT_less": {"rev-vdW-DF2": 196.7, "r²SCAN-D4": 191.7, "r²SCAN+rVV10": 213.8, "PBE0-D4": 232.0, "range": "40.3 kJ/mol, 19% of their mean size"}}], "parts_of_the_first_static_energy_kJ_per_mol": {"the_D4_term_of_r²SCAN-D4": 32.9, "the_D4_term_of_PBE0-D4": 88.2}, "in_rev-vdW-DF2": {"crystal": {"density_g_per_cm3": 5.591, "space_group": "P3m1", "hall_symbol": "P 3 -2\"", "cell_Å_and_degrees": [4.287, 4.287, 88.843, 90.0, 90.0, 120.0], "fractional_sites": "I 0.6667 0.3333 0.9618; I 0.0000 0.0000 0.9230; I 0.0000 0.0000 0.8460; I 0.6667 0.3333 0.8848; I 0.6667 0.3333 0.6540; I 0.3333 0.6667 0.6151; I 0.6667 0.3333 0.3463; I 0.0000 0.0000 0.3075; I 0.3333 0.6667 0.7691; I 0.6667 0.3333 0.8079; I 0.0000 0.0000 0.4613; I 0.6667 0.3333 0.5001; I 0.3333 0.6667 0.1537; I 0.6667 0.3333 0.1925; I 0.3333 0.6667 0.0768; I 0.6667 0.3333 0.1156; I 0.6667 0.3333 0.7309; I 0.3333 0.6667 0.6921; I 0.6667 0.3333 0.4232; I 0.0000 0.0000 0.3844; I 0.0000 0.0000 0.9999; I 0.6667 0.3333 0.0387; I 0.0000 0.0000 0.5382; I 0.6667 0.3333 0.5770; I 0.6667 0.3333 0.2694; I 0.3333 0.6667 0.2306; Cd 0.3333 0.6667 0.9424; Cd 0.3333 0.6667 0.8654; Cd 0.0000 0.0000 0.6346; Cd 0.3333 0.6667 0.3269; Cd 0.0000 0.0000 0.7885; Cd 0.3333 0.6667 0.4807; Cd 0.0000 0.0000 0.1731; Cd 0.0000 0.0000 0.0962; Cd 0.0000 0.0000 0.7115; Cd 0.3333 0.6667 0.4038; Cd 0.3333 0.6667 0.0193; Cd 0.3333 0.6667 0.5576; Cd 0.0000 0.0000 0.2500"}, "gas": {"CdI2": {"search": "The learned potential OrbMol-v2 relaxed 16 shaken starts, with its groups turned and its ligands swung about the metal. DFT relaxed the shape that it has in the crystal's start, and the potential's lowest. They ended within 0.3 kJ/mol.", "net_unpaired_electrons": 0, "ligand_atoms_at_bonding_distance": "Cd has 2 I", "dipole_D": 0.0, "structure_Å": "I -1.294 -1.571 1.612; I 1.294 1.571 -1.613; Cd 0.000 0.000 0.000"}, "Cd2I4 (the dimer)": {"search": "The learned potential OrbMol-v2 relaxed 24 shaken starts, with its groups turned and its ligands swung about the metal. DFT relaxed the shape that it has in the crystal's start, and the potential's lowest. They ended within 0.3 kJ/mol.", "net_unpaired_electrons": 0, "ligand_atoms_at_bonding_distance": "Cd has 3 I (×2)", "dipole_D": 0.0, "structure_Å": "I 2.610 2.768 2.404; I -1.690 0.664 1.070; I 1.690 -0.664 -1.070; I -2.610 -2.768 -2.404; Cd -1.087 -1.153 -1.001; Cd 1.087 1.153 1.001"}}}, "run_times": ["rev-vdW-DF2 relaxation of a crystal and its cell in VASP (39 atoms): 1,683 s on 16 vCPUs (AMD EPYC).", "single points on a crystal, up to r²SCAN+rVV10, in VASP (39 atoms): 658 s on 16 vCPUs (AMD EPYC).", "single points on a crystal, up to PBE0, in VASP (39 atoms): 14,004 s on 32 vCPUs (AMD EPYC).", "a search of a molecule's shapes, with the learned potential OrbMol-v2, 2 runs (3 to 6 atoms): 16 to 20 s each on 8 vCPUs (AMD EPYC, Intel Xeon).", "rev-vdW-DF2 relaxation of a molecule in VASP, 4 runs (3 to 6 atoms): 101 to 3,979 s each on 16 vCPUs (AMD EPYC).", "single points on a molecule, up to r²SCAN+rVV10, in VASP, 2 runs (3 to 6 atoms): 157 to 187 s each on 16 vCPUs (AMD EPYC).", "single points on a molecule, up to PBE0, in VASP, 2 runs (3 to 6 atoms): 70 to 97 s each on 16 vCPUs (Intel Xeon)."]}